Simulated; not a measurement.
{"formula": "AcMgTcO6", "space_group": "P312", "property": "effective masses", "method": {"name": "r²SCAN without spin–orbit coupling or phonons, as the bare bands' conductivity masses, averaged over each edge's carriers at 300 K", "program": "The DFT code and BoltzTraP2 26.3.1", "known_error": "In our tests against HSE06 with spin–orbit coupling, r²SCAN's mean masses were 8% off for the electrons of 12 semiconductors and 13% off for the holes of nine, which were mostly too light."}, "notes": ["A carrier's mass is the harmonic mean over directions.", "The distance to the next band is the least at one k-point, among the states within 0.1 eV of the edge.", "Spin–orbit coupling on its heavy atoms can change the masses markedly.", "Coordinates of k are in the reciprocal axes of the conventional cell.", "The remaining notes are on the crystal's structure and ground state.", "The gap in r²SCAN is typically 20 to 30% too narrow, by our tests.", "With spin–orbit coupling a gap in r²SCAN is usually too narrow, so it needn't be nearer the real one than the gap without."], "structure": {"cell": {"a": 5.221, "c": 5.254}, "sites": [["Mg", "1a", 0, 0, 0], ["Ac", "1d", "1/3", "2/3", 0.5], ["Tc", "1e", "2/3", "1/3", 0], ["O", "6l", 0.3579, 0.0598, 0.7943]], "relaxed_in": "r²SCAN", "starting_structure": "a calculated one from the Alexandria database"}, "values": {"electron_mass_mₑ": 1.3, "electron_masses_by_direction_mₑ": {"in the ab plane": 1.4, "along c": 1.1}, "electron_density_of_states_mass_mₑ": 1.2, "effective_density_of_conduction_states_at_300_K_per_cm3": 3.3e+19, "conduction_bottom_at": "Γ", "distance_to_the_next_conduction_band_eV": 0.38, "hole_mass_mₑ": 2.9, "hole_masses_by_direction_mₑ": {"in the ab plane": 4.3, "along c": 1.8}, "hole_density_of_states_mass_mₑ": 8.0, "effective_density_of_valence_states_at_300_K_per_cm3": 5.7e+20, "valence_top_at": "near k = (0.25, −0.13, 0.08)", "distance_to_the_next_valence_band_eV": 0.13}, "ground_state": {"method": "r²SCAN", "program": "dft", "energy_above_hull_meV_per_atom": 50, "magnetic_order": "none"}, "run_times": {"this_property": ["r²SCAN single point with band energies, 3 runs (9 atoms, 81 k-points): from 11 s (bands at 1 k-point) to 22 s (bands at 65 k-points) on 4 vCPUs (Intel Xeon), summing to 52 s.", "r²SCAN single point with band energies, 3 runs (9 atoms, 81 k-points): from 8 s to 29 s (both of those: bands at 320 k-points) on 16 vCPUs, summing to 56 s.", "BoltzTraP2, band interpolation and Boltzmann transport (9 atoms, 5 bands, 338 irreducible k-points): 8 s on 4 vCPUs (AMD EPYC).", "Together these used 19 vCPU-minutes."]}}